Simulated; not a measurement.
{"formula": "CsBe2TiF8", "space_group": "P-1", "property": "band gap", "method": {"name": "HSE06, without phonons or spin–orbit coupling", "program": "dft", "known_error": "In our tests on 44 magnetic insulators of 3d metals, HSE06 missed the measured gap, mostly an edge of absorption, by 0.7 eV on average, and was usually too wide."}, "notes": ["Excitations within a partly filled d shell can absorb light far below this gap.", "Coordinates of k are in the reciprocal axes of the conventional cell.", "The remaining notes are on the crystal's structure and ground state.", "r²SCAN+U can choose the wrong magnetic order, or give one to a crystal that really has none.", "A U can give moments to a compound with one d electron that really has none, as it does the metal SrVO₃, and VO₂, whose ions really pair.", "With a U, an order of the d orbitals can distort a crystal far more than it really does."], "caution": "The crystal's structure or ground state is in some doubt; see the notes after the results.", "structure": {"cell": {"a": 4.896, "b": 4.942, "c": 9.049, "alpha": 74.5, "beta": 89.98, "gamma": 60.84}, "sites": [["Cs", "1a", 0, 0, 0], ["Be", "2i", 0.2313, 0.5301, 0.7035], ["Ti", "1f", 0.5, 0, 0.5], ["F", "2i", 0.1079, 0.1589, 0.3595], ["F", "2i", 0.2492, 0.2627, 0.636], ["F", "2i", 0.2946, 0.4177, 0.8757], ["F", "2i", 0.4784, 0.6277, 0.6328]], "relaxed_in": "r²SCAN+U (U = 1.4 eV on Ti)", "starting_structure": "a calculated one from the Alexandria database"}, "values": {"band_gap_eV": 3.44, "gap_type": "direct", "valence_top_at": "zone-boundary point k = (0.5, 0.5, 0.5)", "conduction_bottom_at": "zone-boundary point k = (0.5, 0.5, 0.5)", "least_direct_gap_eV": 3.44, "sizes_of_the_largest_moments_within_atomic_spheres_μB": {"Ti": 0.73}}, "ground_state": {"method": "r²SCAN+U", "program": "dft", "energy_above_hull_meV_per_atom": 11, "band_gap_eV": 2.11, "magnetic_order": "ferromagnetic", "kind_of_order_is_decided_in_this_method": false}, "notes_on_the_results": {"notes": ["Both edges belong to the majority spin.", "The valence bands are as high at the zone-boundary point k = (0.5, 0.5, 0), to within 0.01 eV.", "The remaining notes are on the crystal's structure and ground state.", "The crystal's relaxation began in space group R-3 with 12 atoms in the primitive cell, and didn't keep that symmetry.", "The magnetic order is undecided, since the lowest states are too close to rank with confidence."]}, "run_times": {"this_property": ["HSE06 single point with band energies (12 atoms, 60 k-points, bands at 7 k-points, spin-polarised): 62 s on 16 vCPUs (Intel Xeon)."]}}